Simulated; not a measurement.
{"formula": "BaTiS3", "space_group": "P2_1/m", "property": "relaxed structure and formation energy", "method": {"name": "r²SCAN+rVV10", "program": "dft"}, "notes": ["A learned potential took the relaxation's first steps, and DFT finished it. No distortion of lower symmetry was looked for, except any that an order of spins or orbitals brings, so the crystal may be unstable against one.", "The hull is built from a list of measured and predicted phases of these elements, in the same method. Most of those were relaxed by a learned potential and then loosely by DFT, which in a few left the potential's cell as it was.", "In our tests the cohesive energies of 22 transition metals missed by 0.4 eV per atom on average, and a compound carries its elements' errors in proportion.", "A label such as S1 counts that element's sites, in the structure's order.", "The formation energy is relative to bcc Ba, ω-Ti (lower in r²SCAN+rVV10 than its usual form) and orthorhombic S₈.", "The gap in r²SCAN+rVV10 is typically 20 to 30% too narrow, by our tests."], "caution": "Some of these results are doubtful; see the notes after them.", "values": {"formation_energy_eV_per_atom": -1.942, "energy_above_hull_meV_per_atom": 37, "cohesive_energy_eV_per_atom": 5.22, "band_gap_eV": 1.18, "gap_is_direct": false, "least_direct_gap_eV": 1.25, "density_g_per_cm3": 3.86, "volume_Å3_per_atom": 24.24, "magnetic_order": "none", "dimensions_of_bonding": 3, "is_polar": false, "nearest_neighbours_Å": {"Ti–S": 2.21, "Ba–S": 3.2}, "neighbours": {"Ba": "10 S at 3.20 to 3.67 Å [2 more S at 4.33 Å]", "Ti": "5 S (1 at 2.21, 2 at 2.34 and 2 at 2.43 Å) [TiS₅ square pyramid]", "S1": "1 Ti at 2.21 Å and 4 Ba (1 at 3.25, 2 at 3.34 and 1 at 3.67 Å)", "S2": "2 Ti at 2.34 and 2.43 Å (95° apart) and 3 Ba (1 at 3.20, 1 at 3.46 and 1 at 3.51 Å)"}, "shortest_distances_of_other_pairs_Å": {"Ti–Ti": 3.5, "Ba–Ti": 3.83}, "lowest_mixture_of_other_formulas": [{"formula": "Ba2TiS4", "space_group": "Pnma", "share_of_atoms": 0.7, "formation_energy_eV_per_atom": -2.139, "structure_is_from": "the Materials Project"}, {"formula": "TiS2", "space_group": "P-3m1", "share_of_atoms": 0.3, "formation_energy_eV_per_atom": -1.515, "structure_is_from": "the Materials Project"}], "energy_above_that_mixture_meV_per_atom": 10}, "measured": ["Measured on BaTiS3 (quasi-1D hexagonal, P63cm): band gap 0.28 eV (optical absorption).", "Measured on BaTiS3 (quasi-1D hexagonal, P63cm): band gap 0.35 eV (polarised infrared transmission).", "Measured on BaTiS3 (hexagonal, P63cm): band gap 0.3 eV (approximate value).", "Measured on BaTiS3 (hexagonal room-temperature phase, P63cm): band gap 0.3 eV (300 K, scanning tunnelling spectroscopy).", "Measured on BaTiS3 (P63/mmc): volume 22.92 Å³/atom (diffraction)."], "structure": {"cell": {"a": 6.195, "b": 6.494, "c": 6.13, "beta": 100.67}, "sites": [["Ba", "2e", 0.1512, 0.25, 0.3205], ["Ti", "2e", 0.5795, 0.25, 0.9421], ["S", "2e", 0.8876, 0.25, 0.8094], ["S", "4f", 0.3661, 0.5117, 0.7479]], "relaxed_in": "r²SCAN+rVV10", "before_relaxation": {"source": "a calculated one from the Alexandria database", "space_group": "P2_1/m", "cell": {"a": 6.38, "b": 6.495, "c": 6.687, "beta": 109.24}, "sites": [["Ba", "2e", 0.1994, 0.25, 0.3124], ["Ti", "2e", 0.5739, 0.25, 0.9534], ["S", "2e", 0.8626, 0.25, 0.84], ["S", "4f", 0.3441, 0.5108, 0.7489]]}}, "notes_on_the_results": {"notes": ["Through its 10 S, Ba shares faces with 2 Ba and 1 Ti, edges with 6 Ba and 4 Ti, and corners with 4 Ba and 5 Ti. Through its 5 S, Ti shares a face with 1 Ba, edges with 4 Ba and 2 Ti, and corners with 5 Ba.", "The crystal lies 37 meV per atom above another structure of this formula, one from Alexandria in space group Cc. That structure has a formation energy of −1.979 eV per atom and 23.2 Å³ per atom, and is listed with 10 atoms in its primitive cell. On its own mesh of k-points, that structure's gap is 0.5 eV in r²SCAN+rVV10 (a full calculation, which looks between those k-points, may find it up to 1 eV narrower, or closed).", "Another structure of this formula, one from the Materials Project in space group P6_3/mmc, lies 26 meV per atom below the crystal.", "No moments survive from a start with parallel spins.", "The band gap is indirect, from a point near k = (0.35, 0, −0.5) to the zone-boundary point k = (0, 0, 0.5). The least direct gap lies at a point near k = (0.33, 0, −0.5). Here k is in the reciprocal axes of the conventional cell."], "on_the_method": {"known_error": "On compounds with a large volume per atom in our tests, it missed measured formation enthalpies by 0.06 eV per atom and volumes by 1.7% on average. Its competing phases and elements may have used any of our builds. Put on one zero, their energies agreed within 0.13 meV per atom in nine of ten, but about one magnetic run in fifty ended in another state."}}, "run_times": {"relaxation_and_ground_state": ["The learned potential PET-MAD, first guess at the structure, which DFT may not use (10 atoms): 9 s on 4 vCPUs (AMD EPYC).", "r²SCAN+rVV10 single point, 2 runs (10 atoms): 16 s (36 k-points, spin-polarised) and 17 s (150 k-points) on 4 vCPUs (AMD EPYC).", "r²SCAN+rVV10 relaxation, 2 runs (10 atoms, 36 k-points): 7 s (3 steps) and 11 s (10 steps) on 16 vCPUs (AMD EPYC).", "r²SCAN+rVV10 single point with band energies (10 atoms, 36 k-points, bands at 97 k-points): 6 s on 16 vCPUs (AMD EPYC).", "r²SCAN+rVV10 single point with band energies, 2 runs (10 atoms, 36 k-points): 9 s (bands at 10 k-points) and 12 s (bands at 32 k-points) on 4 vCPUs (AMD EPYC).", "Together these used 11 vCPU-minutes."]}}